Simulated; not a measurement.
{"formula": "CaAl2O(BO3)2", "space_group": "R-3c", "property": "Seebeck coefficient against doping and temperature", "of": {"carriers": "electrons"}, "method": {"name": "Boltzmann equation at a constant relaxation time, on r²SCAN's bands with spin–orbit coupling", "program": "The DFT code and BoltzTraP2 26.3.1", "known_error": "In our only tests with gaps over 1 eV in r²SCAN, on three oxides and TiCoSb, whose gaps reach 2.2 eV, it fell short of all 14 measured coefficients, typically by a third. Our checks add no k-points between the lines that a note describes, so a value can occasionally be off by several times what they show, above all where many bands cross near an edge, as in a supercell."}, "notes": ["Each mass is that of one parabolic band with as many electrons and the same conductivity or Seebeck coefficient.", "The values without an axis are for grains of all orientations side by side.", "While one sign of carrier conducts, the coefficient depends on how the relaxation time changes with energy, and not on its length. The second set of values has scattering in proportion to the density of states, which in doped crystals missed measurements by more, nearly always falling short, and sometimes had the wrong sign.", "The highest power factor is sought among the dopings of 10¹⁷ to 10²¹ per cm³ that give the coefficient the carriers' own sign, and leave the Fermi level within 0.5 eV of the gap.", "Doping only moves the Fermi level in the static crystal's bands, which is crude at 10²¹ per cm³. Phonon drag and polarons are left out, and whether the crystal can be so doped or so heated isn't calculated.", "The remaining notes are on the crystal's structure and ground state.", "The gap in r²SCAN is typically 20 to 30% too narrow, by our tests."], "caution": "Some of these results are doubtful; see the notes after them.", "structure": {"cell": {"a": 4.821, "c": 46.675}, "sites": [["Ca", "6b", 0, 0, 0], ["Al", "12c", 0, 0, 0.2141], ["B", "12c", 0, 0, 0.1343], ["O", "6a", 0, 0, 0.25], ["O", "36f", 0.0316, 0.4032, 0.0314]], "relaxed_in": "r²SCAN", "starting_structure": "a calculated one from the Materials Project"}, "values": {"net_doping_per_cm3": [1e+18, 1e+19, 1e+20, 1e+21], "seebeck_coefficient_microvolt_per_K": {"300 K": [-416, -224, -74, null], "600 K": [-505, -309, -132, null], "900 K": [-558, -360, -174, null]}, "seebeck_coefficient_with_scattering_by_density_of_states_microvolt_per_K": {"300 K": [-372, -184, -50, null], "600 K": [-460, -265, -96, null], "900 K": [-511, -314, -133, null]}, "seebeck_coefficient_by_axis_microvolt_per_K": {"a": {"300 K": [-416, -224, -74, null], "600 K": [-506, -310, -133, null], "900 K": [-559, -362, -176, null]}, "c": {"300 K": [-416, -224, -74, null], "600 K": [-505, -308, -130, null], "900 K": [-555, -358, -171, null]}}, "conductivity_over_relaxation_time_1e18_per_ohm_m_s": {"300 K": [0.051, 0.51, 5.0, null], "600 K": [0.05, 0.5, 4.9, null], "900 K": [0.049, 0.49, 4.8, null]}, "conductivity_over_relaxation_time_by_axis_1e18_per_ohm_m_s": {"a": {"300 K": [0.049, 0.48, 4.7, null], "600 K": [0.048, 0.47, 4.7, null], "900 K": [0.047, 0.47, 4.6, null]}, "c": {"300 K": [0.056, 0.56, 5.4, null], "600 K": [0.055, 0.55, 5.3, null], "900 K": [0.053, 0.53, 5.1, null]}}, "fermi_level_above_the_conduction_band_bottom_eV": {"300 K": [-0.06, 0.01, 0.14, null], "600 K": [-0.17, -0.05, 0.12, null], "900 K": [-0.31, -0.13, 0.09, null]}, "conductivity_mass_in_electron_masses": {"300 K": [0.55, 0.55, 0.57, null], "600 K": [0.56, 0.57, 0.58, null], "900 K": [0.58, 0.58, 0.59, null]}, "seebeck_mass_in_electron_masses": {"300 K": [0.55, 0.55, 0.55, null], "600 K": [0.55, 0.55, 0.55, null], "900 K": [0.55, 0.55, 0.55, null]}, "highest_power_factor_over_relaxation_time_1e10_W_per_m_K2_s": {"300 K": 3.1, "600 K": 8.5, "900 K": 15}, "doping_at_that_power_factor_per_cm3": {"300 K": 4e+19, "600 K": 9e+19, "900 K": 2e+20}, "seebeck_coefficient_at_that_power_factor_microvolt_per_K": {"300 K": -132, "600 K": -137, "900 K": -139}, "gap_of_these_bands_eV": 5.46}, "ground_state": {"method": "r²SCAN", "program": "dft", "energy_above_hull_meV_per_atom": 20, "magnetic_order": "none"}, "notes_on_the_results": {"notes": ["The bands have a gap of 5.46 eV, against a gap of 5.46 eV without spin–orbit coupling.", "The sums count the calculated bands' states within 1.2 eV of the band edges, with BoltzTraP2's limit on the Fermi function's argument (fd._FD_XMAX) set to 60. For the second set, our script finds the mean squared velocity at each energy in bins of 0.005 meV, on up to eight randomly shifted k-meshes.", "BoltzTraP2 interpolated the bands from 287 k-points that symmetry leaves distinct, and misses further points near the edges by about 1 meV. The crystal's lattice planes lie up to 15.6 Å apart, so each k-point near a band edge was put on a line of 16 across the zone, at right angles to those planes. As a check, the sums were repeated with lines of half as many, and with a Fourier series that is smoother from one line to the next, each time with other random shifts. That changes the given tables of Seebeck coefficients and conductivities by 2% or less, with a coefficient's size taken as at least 86 μV/K and at most 500.", "A null Seebeck coefficient at one doping is where the Fermi level would lie over 0.5 eV beyond the gap, which wasn't calculated."]}, "run_times": {"this_property": ["r²SCAN+SOC single point with band energies, 5 runs (24 atoms, 49 k-points): from 11 s (bands at 3 k-points) to 2.5 min (bands at 221 k-points) on 16 vCPUs, summing to 3.8 min.", "BoltzTraP2, band interpolation and Boltzmann transport, 3 runs (24 atoms, 12 bands): from 31 s (159 irreducible k-points) to 45 s (287 irreducible k-points) on 4 vCPUs (Intel Xeon), summing to 1.8 min.", "Together these used 69 vCPU-minutes."]}}